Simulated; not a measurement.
{"material": "amorphous Ge₂₉Sb₁₄Se₅₇", "nominal_atomic_percent": {"Ge": 29.0, "Sb": 14.0, "Se": 57.0}, "how_its_cells_were_made": "A learned potential (a NEP) cooled 6 melts of about 100 atoms (starting temperature 1200 K) at 0.7 K/ps, under 0.3 GPa, and another, PET-MAD, annealed them. VASP, in r²SCAN+rVV10 without spin, then relaxed each glass's atoms and volume at 0 K. The melts were cooled under a load, which was chosen to bring six trial glasses near their measured densities. So fast a quench leaves more disorder than a real glass has, and the composition may really crystallise or unmix.", "cell": "Number 3 of 6. One cell's values scatter about the glass's.", "atoms_in_the_cell": {"Ge": 29, "Sb": 14, "Se": 57}, "structure": {"method": "A learned potential's quench, last relaxed in r²SCAN+rVV10 by our DFT code.", "cubic_cell_side_angstrom": 14.17, "positions_angstrom": {"Ge": [[8.1, 12.09, 4.77], [6.37, 6.57, 1.07], [7.32, 9.24, 3.42], [4.77, 7.15, 8.24], [1.61, 10.68, 4.2], [2.23, 12.11, 8.54], [0.08, 4.38, 0.51], [3.4, 2.07, 9.24], [3.18, 10.33, 0.06], [11.42, 13.02, 2.52], [5.73, 1.54, 4.15], [1.71, 13.55, 6.34], [13.75, 14.16, 10.2], [6.27, 3.47, 5.72], [5.95, 12.03, 13.51], [9.66, 8.68, 6.05], [12.76, 11.3, 10.39], [1.96, 6.66, 9.86], [3.85, 4.12, 2.46], [8.37, 6.56, 9.06], [13.96, 11.41, 0.83], [0.28, 3.39, 10.92], [9.0, 3.26, 7.58], [11.76, 1.52, 9.85], [7.98, 5.96, 12.74], [9.32, 1.25, 2.35], [10.98, 10.52, 2.82], [10.0, 13.57, 8.05], [5.42, 13.08, 9.78]], "Sb": [[12.64, 7.54, 10.92], [3.0, 1.83, 13.35], [6.41, 2.67, 8.36], [11.64, 4.35, 3.75], [3.0, 4.92, 4.95], [6.71, 9.62, 11.05], [1.08, 10.26, 10.85], [10.71, 3.32, 13.61], [5.26, 13.61, 5.74], [0.68, 2.53, 4.5], [12.06, 6.75, 2.0], [1.42, 7.23, 5.94], [9.09, 12.65, 11.98], [13.19, 8.29, 4.57]], "Se": [[11.63, 5.76, 13.67], [3.03, 9.2, 5.37], [6.99, 14.02, 12.87], [13.77, 13.38, 2.08], [4.62, 11.27, 11.66], [1.37, 11.91, 13.24], [4.54, 11.46, 8.08], [11.69, 7.54, 6.56], [11.13, 9.61, 10.34], [0.02, 8.65, 12.64], [13.14, 2.73, 2.36], [4.55, 12.13, 1.2], [5.42, 8.37, 2.27], [7.03, 0.21, 7.51], [3.76, 1.76, 2.77], [7.61, 10.25, 13.43], [0.93, 2.67, 8.81], [7.89, 8.41, 7.66], [5.67, 6.5, 12.96], [8.47, 11.1, 2.36], [11.87, 10.42, 0.41], [3.03, 5.31, 8.25], [10.15, 5.2, 8.44], [5.41, 5.74, 5.5], [7.02, 0.82, 2.24], [2.9, 13.94, 10.12], [10.08, 10.99, 5.91], [10.63, 0.47, 4.17], [3.35, 1.14, 6.49], [9.04, 7.47, 11.22], [8.46, 3.69, 12.27], [9.49, 0.63, 10.3], [3.67, 8.07, 10.48], [6.36, 10.33, 5.22], [8.03, 11.51, 9.81], [9.53, 3.59, 1.84], [10.3, 14.1, 0.64], [11.02, 1.8, 7.51], [2.56, 12.82, 4.15], [8.91, 7.59, 4.04], [4.12, 3.03, 11.46], [1.31, 9.81, 1.96], [6.31, 5.49, 9.45], [2.7, 4.26, 0.36], [12.52, 12.65, 8.39], [12.39, 12.98, 12.02], [13.65, 4.53, 5.63], [8.61, 3.66, 5.24], [13.82, 0.55, 5.89], [0.47, 1.74, 12.64], [12.07, 3.73, 10.77], [13.63, 10.78, 5.17], [0.23, 8.16, 8.97], [0.43, 6.35, 1.86], [6.18, 4.39, 1.96], [0.97, 5.51, 11.72], [8.71, 6.79, 0.68]]}}, "density": {"method": "The volume that VASP's r²SCAN+rVV10 gave after the learned potential's quench.", "known_error": "It was about 4% under the measured density in 32 chalcogenide glasses and films.", "g_per_cm3": 4.85}, "thermal_conductivity": {"method": "Calculated by the harmonic theory of Allen and Feldman, in r²SCAN+rVV10 without spin, by our plane-wave PAW DFT code. That relaxed the cell's atoms again at its volume, to 0.003 eV/Å, and found its force constants by perturbation theory, at 300 eV and Γ. They were interpolated to 4×4×4 wavevectors, with the long-ranged forces of the Born charges. A mode's diffusivity sums its couplings to the others by the heat flux, and we gave that sum's delta function a Gaussian's standard deviation of 0.39 meV, which is four spacings of the lower half of the modes. The modes have Bose–Einstein statistics, and the structure is frozen at every temperature. Anharmonicity, the long free paths of sound waves, any electrons' heat and a film's interfaces are left out.", "known_error": "It usually reads low, and it failed its check on changes. For about 35 chalcogenide glasses and films at room temperature, it gave a median of about 0.75 of the measured value, and 0.6 to 1.15 for eight in ten. Most bulk selenides read about 0.7, as did Ge₂Sb₂Te₅, the best-measured film, while one laboratory's films and two Te-rich glasses mostly read high. It followed the changes among bulk Ge–Ga–Se glasses, but among like tellurides it did worse than assuming none. Other temperatures are unchecked, and many such glasses soften or crystallise below 600 K.", "at_300_k_w_per_m_k": 0.171, "along_x_y_and_z_at_300_k_w_per_m_k": [0.193, 0.159, 0.161], "by_temperature_w_per_m_k": {"100 K": 0.153, "150 K": 0.163, "200 K": 0.168, "250 K": 0.17, "300 K": 0.171, "400 K": 0.172, "500 K": 0.173, "600 K": 0.173}}, "dielectric_response": {"method": "Perturbation theory in r²SCAN+rVV10 by our DFT code, on one shifted k-point, with the ions' part from the harmonic modes at Γ. One soft mode can dominate that part in a cell.", "known_error": "These weren't checked against measurements, and defect levels in a quenched cell's gap can inflate them. In 99 chalcogenide cells the electronic constant was a median 6% above that of a method in VASP, and the static one 9%. In this cell, the program warned that the k-points may be too few for this response.", "electronic_dielectric_constant": 10.3, "static_dielectric_constant": 19.2, "mean_born_charges_e": {"Ge": 2.34, "Sb": 2.7, "Se": -1.85}}, "run_times": ["r²SCAN+rVV10 relaxation, perturbation theory with a field and Allen–Feldman sums in our DFT code (100 atoms): 1,272 s on 16 vCPUs (AMD EPYC)."]}